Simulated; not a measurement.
{"formula": "CaLaNiFeO6", "space_group": "Pc", "property": "magnetic ground state among collinear orders", "method": {"name": "r²SCAN+U (U = 2.4 eV on Ni and 2.5 eV on Fe)", "program": "dft", "known_error": "On oxides and halides with a U in our tests, it told rightly whether a magnet has a net moment or is an antiferromagnet in 158 of 184, missed measured ordered moments by 0.3 μB on average, and gave an order to 10 of 11 that really have none. Its competing phases and elements may have used one too. Put on one zero, their energies agreed within 0.13 meV per atom in nine of ten, but about one magnetic run in fifty ended in another state."}, "notes": ["The moments are spins alone, and a site's is that within a sphere whose radius is about 0.4 of its atom's shortest bond.", "The polarisation is averaged over about 0.1 eV."], "caution": "Some of these results are doubtful; see the notes after them.", "structure": {"cell": {"a": 5.405, "b": 5.4, "c": 9.333, "beta": 125.29}, "sites": [["Ca", "2a", 0, 0.2135, 0], ["La", "2a", 0.4894, 0.2725, 0.5005], ["Ni", "2a", 0.7422, 0.2516, 0.2498], ["Fe", "2a", 0.2431, 0.2501, 0.7508], ["O", "2a", 0.0037, 0.4606, 0.7875], ["O", "2a", 0.0567, 0.0215, 0.2815], ["O", "2a", 0.4146, 0.4732, 0.2128], ["O", "2a", 0.4817, 0.0312, 0.7196], ["O", "2a", 0.5572, 0.2576, 0.9939], ["O", "2a", 0.9408, 0.2375, 0.5064]], "relaxed_in": "r²SCAN+U (U = 2.4 eV on Ni and 2.5 eV on Fe)", "starting_structure": "a calculated one from the Materials Project"}, "values": {"magnetic_order": "ferromagnetic", "kind_of_order_is_decided_in_this_method": true, "net_moment_μB_per_formula_unit": 5.0, "magnetisation_T": 0.52, "site_moments_μB": {"Ni": 1.44, "Fe": 3.18}, "spin_polarisation_at_fermi_level_percent": 100, "whole_band_gap_of_the_insulating_spin_eV": 2.25, "list_of_orders": [{"order": "parallel spins", "energy_meV_per_magnetic_atom": 0}, {"order": "spins opposed in 1/3 of the Fe–Ni pairs at 3.82 Å and half of the Ni–Ni pairs at 5.40 Å", "energy_meV_per_magnetic_atom": 53}, {"order": "spins opposed in 1/3 of the Fe–Ni pairs at 3.82 Å and 2/3 of the Ni–Ni pairs at 5.40 Å", "energy_meV_per_magnetic_atom": 82}, {"order": "Fe opposed to Ni (spins opposed in all of the Fe–Ni pairs at 3.82 Å and none of the Ni–Ni pairs at 5.40 Å)", "energy_meV_per_magnetic_atom": 269}]}, "ground_state": {"method": "r²SCAN+U", "program": "dft", "energy_above_hull_meV_per_atom": 0}, "notes_on_the_results": {"notes": ["By their coarse meshes of k-points, the list's energies can be several meV off.", "The pairs that O bridges at over 140° are Fe–O–Ni at 3.82 Å (157 to 162°).", "This is the lowest state found from 18 collinear starts. The list's distances and energies, per Ni or Fe atom, are from rougher runs with fewer k-points, on the structure relaxed from parallel spins. With the two compared states relaxed and with the full k-points, the best other state of short period lies 69 meV per Ni or Fe atom higher. An order that turns over less often, as with two layers up and two down, lies closer to parallel spins, at +46 meV per Ni or Fe atom with the full k-points, but isn't counted as the best other state. At least one more order whose period is longer than the shortest in its direction lies closer too, and isn't counted either. The list leaves out further states, from +65 up.", "The electrons with a U may settle in several states, and this is the lowest that a search found in this cell.", "It is a half-metal, with its gap in the minority spin.", "The crystal comes out as a metal with its U, which suits insulators: a U favours moments, and an order of charges or orbitals that would open a gap can be missed."]}}